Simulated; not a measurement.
{"formula": "Co2NbSe3", "space_group": "P2_1/m", "property": "orbital make-up of the electronic states", "method": {"name": "r²SCAN+rVV10, with Löwdin's projections of the states", "program": "our DFT code", "known_error": "In our tests on 61 crystals, our DFT code and VASP agreed within 0.05 eV on a centre and 1 point on a share nine times in ten, but another choice of orbitals often changes a share by 10 to 60% of itself, and typically moves a centre by 0.1 eV, or by 0.3 for an early metal's d and 0.7 for a metal's p."}, "notes": ["Our DFT code projects the states on free atoms' orbitals, made orthogonal by Löwdin's method, and our own script averages over energy, so counts and shares are approximate.", "A shell's centre is the mean energy of the middle 80% of its filled states, over all its element's atoms, and its marks are the means around their 10% and 90% points. Its count includes its share of the bonds, so a formally empty shell has one too.", "Energies are from the Fermi level, and states are counted down to −12 eV, or −17 for Nb 4d and Se 4p. A shell may have gaps between its marks, so its centre is a mean and needn't be a level. Weight in a distant band can pull a mark far out, and the centre too.", "Densities of states are of both spins, and are converged to about 5%, except beside narrow peaks and in dips. Those at the Fermi level are averaged over about 0.1 eV, so beside a steep edge they take in its tail.", "The rest of the states lies in shells that aren't named, such as most elements' outer s, or in no orbital, as between the atoms. Most metals' empty p shells aren't projected on, so their neighbours' counts and shares take in part of that weight.", "These states are calculated without spin–orbit coupling, which would split Se 4p.", "The remaining notes are on the crystal's structure and ground state.", "r²SCAN+rVV10 can give a metal moments that are too large, or that the real one lacks, and can choose the wrong order.", "r²SCAN puts the magnetic metals Cr, Fe and Co too low in energy beside many of their compounds, so this crystal's energy above the hull may be too high."], "caution": "The crystal's structure or ground state is in some doubt; see the notes after the results.", "structure": {"cell": {"a": 6.967, "b": 3.623, "c": 9.639, "beta": 102.9}, "sites": [["Co", "2e", 0.0446, 0.25, 0.4282], ["Co", "2e", 0.6112, 0.25, 0.0844], ["Nb", "2e", 0.2089, 0.25, 0.7004], ["Se", "2e", 0.5657, 0.25, 0.8288], ["Se", "2e", 0.7278, 0.25, 0.4954], ["Se", "2e", 0.9612, 0.25, 0.1715]], "relaxed_in": "r²SCAN+rVV10", "starting_structure": "a calculated one from the Alexandria database"}, "values": {"filled_shells": {"Co 3d": {"electrons_per_atom": 7.7, "centre_eV": -2.63, "lower_mark_eV": -4.8, "upper_mark_eV": -1.0}, "Nb 4d": {"electrons_per_atom": 4.2, "centre_eV": -3.48, "lower_mark_eV": null, "upper_mark_eV": -1.0}, "Se 4p": {"electrons_per_atom": 4.5, "centre_eV": -4.13, "lower_mark_eV": -6.1, "upper_mark_eV": -1.5}}, "states_at_the_fermi_level_per_eV_per_atom": 0.044, "mean_states_per_eV_per_atom_in_ranges_from_the_fermi_level": {"−1.5 to 0 eV": 0.7, "−0.3 to 0 eV": 0.098, "0 to 0.3 eV": 0.32, "0 to 1.5 eV": 0.67}, "shares_at_the_fermi_level_percent": {"Co 3d": 41, "Se 4p": 32, "Nb 4d": 24, "the rest": 3}, "states_at_the_fermi_level_per_eV_per_atom_of_its_element": {"Co 3d": 0.054, "Nb 4d": 0.062, "Se 4p": 0.028}}, "ground_state": {"method": "r²SCAN+rVV10", "program": "our DFT code", "energy_above_hull_meV_per_atom": 91, "magnetic_order": "antiferromagnetic", "kind_of_order_is_decided_in_this_method": false}, "notes_on_the_results": {"notes": ["Part of Nb 4d lies far down, among the s bands, which pull its lower mark down to −8.2 eV, so that isn't given as a value.", "Within 1.5 eV of the Fermi level the density of states, per eV and atom and averaged over about 0.1 eV, is highest (1.31) at −1.10 eV. Within 1.5 eV of the Fermi level it is lowest (0.038) at −0.05 eV.", "The remaining notes are on the crystal's structure and ground state.", "The magnetic order is undecided, since the lowest states are too close to rank with confidence.", "Against the structure on which the magnetic orders were first compared, the lowest one's relaxation strains the crystal by up to 1.7% and shifts atoms by up to 0.15 Å.", "The ground state's bands, in r²SCAN+rVV10, touch or overlap only slightly, and that functional can close a real gap."]}, "run_times": {"this_property": ["Our DFT code, r²SCAN+rVV10 single point with density of states (24 atoms, 120 k-points, 630-point k-mesh for the density of states, spin-polarised): 9.0 min on 16 vCPUs (AMD EPYC)."]}}